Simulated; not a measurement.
{"formula": "K4CaF6", "space_group": "R-3c", "property": "Bader charges", "method": {"name": "r²SCAN, with Bader's analysis of the density", "program": "our DFT code", "known_error": "In our tests on over 100 crystals, our DFT code's and VASP's mean charges of an element differed by 0.01 e in the median, and by about 0.3 e at most, in perchlorates, where our DFT code's match a calculation with all the electrons."}, "notes": ["A Bader charge is not an oxidation state: in a salt it's usually smaller, and in an alloy it also counts how the atoms share the space.", "Our own script averages the atoms' charges, and gives any maximum of the density on a bond between two like atoms of a non-metal or metalloid to those atoms.", "The remaining notes are on the crystal's structure and ground state.", "The gap of a halide in r²SCAN is typically 25 to 35% too narrow, by our tests."], "structure": {"cell": {"a": 10.321, "c": 12.776}, "sites": [["K", "6a", 0, 0, 0.25], ["K", "18e", 0.3593, 0, 0.25], ["Ca", "6b", 0, 0, 0], ["F", "36f", 0.0271, 0.1871, 0.3974]], "relaxed_in": "r²SCAN", "starting_structure": "a calculated one from the Alexandria database"}, "values": {"mean_charges_e": {"K": 0.88, "Ca": 1.63, "F": -0.86}, "mean_basin_volumes_Å3": {"K": 19.6, "Ca": 11.0, "F": 17.3}}, "ground_state": {"method": "r²SCAN", "program": "our DFT code", "energy_above_hull_meV_per_atom": 29, "magnetic_order": "none"}, "run_times": {"this_property": ["Our DFT code, r²SCAN single point with Bader charges (22 atoms, 108 k-points): 36 s on 4 vCPUs (Intel Xeon)."]}}